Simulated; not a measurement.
{"formula": "K6FeCl8", "space_group": "Immm", "property": "relaxed structure and formation energy", "method": {"name": "r²SCAN+U+rVV10 (U = 2.5 eV on Fe)", "program": "dft", "known_error": "On oxides and halides with a U in our tests, it missed measured formation enthalpies by 0.03 eV per atom and volumes by 2% on average. Its competing phases and elements may have used any of our builds. Put on one zero, their energies agreed within 0.13 meV per atom in nine of ten, but about one magnetic run in fifty ended in another state."}, "notes": ["A learned potential took the relaxation's first steps, and DFT finished it. No distortion of lower symmetry was looked for, except any that an order of spins or orbitals brings, so the crystal may be unstable against one.", "The hull is built from a list of measured and predicted phases of these elements, in the same method. Most of those were relaxed by a learned potential and then loosely by DFT, which in a few left the potential's cell as it was.", "The energies of the metals with a U, and of O₂, F₂ and Cl₂, each have a shift that is fitted to measured formation enthalpies.", "A label such as K1 counts that element's sites, in the structure's order.", "The formation energy is relative to bcc K, Fe's fitted energy and Cl₂'s fitted energy.", "Our list of phases has no other structure of this formula, so none was compared.", "In our tests on five chlorides and bromides, the gap in r²SCAN with a U was up to 1.5 eV too narrow.", "r²SCAN+U+rVV10 can choose the wrong magnetic order, or give one to a crystal that really has none.", "With a U, an order of the d orbitals can distort a crystal far more than it really does."], "caution": "Some of these results are doubtful; see the notes after them.", "structure": {"cell": {"a": 8.656, "b": 8.694, "c": 12.279}, "sites": [["K", "2a", 0, 0, 0], ["K", "2c", 0.5, 0.5, 0], ["K", "8k", 0.25, 0.25, 0.25], ["Fe", "2b", 0, 0.5, 0.5], ["Cl", "4i", 0, 0, 0.25], ["Cl", "4j", 0.5, 0, 0.2093], ["Cl", "8n", 0.2942, 0.2068, 0]], "relaxed_in": "r²SCAN+U+rVV10 (U = 2.5 eV on Fe)", "before_relaxation": {"source": "a calculated one, made by putting other elements into a structure from the Materials Project or the Crystallography Open Database and relaxing it with the learned potential PET-OMat", "space_group": "Fm-3m", "cell": {"a": 12.508}, "sites": [["K", "24d", 0, 0.25, 0.25], ["Fe", "4a", 0, 0, 0], ["Cl", "8c", 0.25, 0.25, 0.25], ["Cl", "24e", 0.2046, 0, 0]]}}, "values": {"formation_energy_eV_per_atom": -2.018, "energy_above_hull_meV_per_atom": 27, "band_gap_eV": 3.24, "gap_is_direct": true, "least_direct_gap_eV": 3.24, "density_g_per_cm3": 2.06, "volume_Å3_per_atom": 30.8, "magnetic_order": "ferromagnetic", "kind_of_order_is_decided_in_this_method": false, "net_moment_μB_per_formula_unit": 4.0, "dimensions_of_bonding": 3, "is_polar": false, "nearest_neighbours_Å": {"Fe–Cl": 2.53, "K–Cl": 3.07}, "neighbours": {"K1, K2 and K3": "6 Cl at 3.07 to 3.12 Å [KCl₆ octahedron, angles 70 to 110°]", "Fe": "6 Cl (4 at 2.53 and 2 at 2.57 Å) [FeCl₆ octahedron]", "Cl1": "6 K at 3.07 Å", "Cl2 and Cl3": "1 Fe at 2.53 to 2.57 Å and 4 K at 3.11 to 3.12 Å"}, "lowest_mixture_of_other_formulas": [{"formula": "KCl", "space_group": "Fm-3m", "share_of_atoms": 0.667, "formation_energy_eV_per_atom": -2.232, "structure_is_from": "the Materials Project"}, {"formula": "KFeCl3", "space_group": "Pnma", "share_of_atoms": 0.333, "formation_energy_eV_per_atom": -1.671, "structure_is_from": "the Materials Project"}], "energy_above_that_mixture_meV_per_atom": 27}, "notes_on_the_results": {"notes": ["Another state ties with parallel spins, which are shown by convention.", "The crystal's structure is within 0.1 Å of space group Fm-3m.", "The crystal's relaxation began in space group Fm-3m with 15 atoms in the primitive cell, and didn't keep that symmetry.", "The magnetic order is undecided, since the lowest states are too close to rank with confidence. The spins lie 8.7 Å or more apart and hardly couple, so they would be paramagnetic at all but the lowest temperatures.", "Occupations of the d shells' natural orbitals, out of 1 for each spin, with U = 2.5 eV on Fe: Fe, majority 1.00 × 5 and minority 0.99, 0.11, 0.09, 0.02 × 2.", "The electrons with a U may settle in several states, and this is the lowest that a search found in this cell. The orbitals with a U have less symmetry than the starting structure, and the atoms were free to follow.", "The band gap is direct, at the zone-boundary point k = (0, 0, 1). Both edges of the gap belong to the minority spin. Here k is in the reciprocal axes of the conventional cell."]}, "run_times": {"relaxation_and_ground_state": ["The learned potential PET-OMat, first guess at the structure, which DFT may not use (15 atoms): 8 s on 4 vCPUs (Intel Xeon).", "r²SCAN+U+rVV10 single point, 2 runs (15 atoms, 3×3×3 k-mesh, spin-polarised): 66 to 90 s each on 4 vCPUs (Intel Xeon).", "r²SCAN+U+rVV10 search for the lowest filling of the orbitals, 3 runs (15 atoms, 2×2×2 k-mesh, spin-polarised, light settings): 29 s to 5.2 min each on 4 vCPUs (Intel Xeon), summing to 8.3 min.", "r²SCAN+U+rVV10 single point, 10 runs (15 atoms): from 13 s (16 k-points, spin-polarised, light settings) to 31 s (32 k-points, spin-polarised, light settings) on 4 vCPUs (Intel Xeon), summing to 3.6 min.", "r²SCAN+U+rVV10 single point, 3 runs (30 atoms, spin-polarised, light settings): from 11 s (8 k-points) to 29 s (16 k-points) on 16 vCPUs (Intel Xeon), summing to 55 s.", "r²SCAN+U+rVV10 relaxation, 6 runs (spin-polarised): from 11 s (15 atoms, 108 k-points, 2 steps) to 28 s (15 atoms, 3×3×3 k-mesh, 5 steps) on 16 vCPUs, summing to 1.8 min.", "r²SCAN+U+rVV10 single point with band energies, 3 runs (15 atoms, 108 k-points, spin-polarised): from 11 s (bands at 20 k-points) to 35 s (bands at 55 k-points) on 16 vCPUs, summing to 72 s.", "Together these used 2.0 vCPU-hours."]}}